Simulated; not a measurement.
{"formula": "La2SiO4Se", "space_group": "Pbcm", "property": "point defect", "of": {"defect": "Mg on La's site", "site": ["La", "4d", 0.3754, 0.5381, 0.25]}, "method": {"name": "HSE06 supercell at one k-point, with the atoms held where r²SCAN left them after a search in PBEsol, and corrected for its size", "program": "VASP 6.6.1, with our DFT code for the band gap and the permittivities, and pydefect 0.10.1 for the correction", "known_error": "Only two deep acceptors' levels were checked, which were 0.06 and 0.13 eV deeper than measured; it binds localised holes less deeply than our study in r²SCAN, by up to 2 eV in the widest gaps."}, "notes": ["VASP then ran HSE06 on six of the defect's structures and on the perfect cell, with the atoms held. Those are the states that were stable in r²SCAN or might become so, and the hybrid hasn't tested any other charge. The valence-band top is the perfect cell's highest level, moved by r²SCAN's step from its k-point to the true top, and the gap of 3.8 eV is HSE06's by our DFT code.", "This Mg has no valence electron left to give once the defect's charge is −1, so at +1 and +3 the further holes are on the host's atoms. Only the nearest neighbours are listed, so longer bonds may be left out.", "The remaining notes are on the crystal's structure and ground state.", "The gap in r²SCAN is typically 20 to 30% too narrow, by our tests."], "caution": "Some of these results are doubtful; see the notes after them.", "structure": {"cell": {"a": 6.303, "b": 7.346, "c": 11.221}, "sites": [["La", "4c", 0.1067, 0.25, 0], ["La", "4d", 0.3754, 0.5381, 0.25], ["Si", "4c", 0.6114, 0.25, 0], ["O", "8e", 0.2341, 0.5789, 0.0325], ["O", "8e", 0.4529, 0.2313, 0.6154], ["Se", "4d", 0.0803, 0.8989, 0.25]], "relaxed_in": "r²SCAN", "starting_structure": "a calculated one from the Materials Project"}, "values": {"host_band_gap_eV": 3.75, "stable_charges": [1, -1], "further_charges_may_be_stable": true, "transition_levels": [{"charges": "+1/-1", "above_valence_band_eV": 0.81, "below_conduction_band_eV": 2.94}]}, "ground_state": {"method": "r²SCAN", "program": "our DFT code", "energy_above_hull_meV_per_atom": 0, "magnetic_order": "none"}, "notes_on_the_results": {"notes": ["Charges from +3 to −1 were calculated, in a supercell of 64 atoms whose images lie 9.7 Å apart. There, at one mean-value k-point, away from Γ, VASP relaxed 16 defect structures with PBEsol, and then, with r²SCAN, the best at each charge that the defect held. A relaxation stops, often at its first step in the second functional, once it is predicted to gain under 4 meV more in the first or 8 meV in the second, and that gain is counted. One that runs out of steps may have up to 50 meV left. The size correction (after Kumagai and Oba) uses a static permittivity of 16 to 32 by axis. Of two sites it is on the one that is lowest at a charge of −1, by 0.34 eV in PBEsol. Its other charges were started only there, and on another site its levels may differ.", "A charge of +3 or +2 isn't counted, since in r²SCAN the last carrier at +2 lies on the host, and is repelled by the defect.", "As the Fermi level rises through the gap, the defect's charge seems to go from +3 to +2, then +1, then −1. (+3/+2) isn't settled, and came out 0.11 eV above the valence-band top and 3.64 eV below the conduction-band bottom. (+2/+1) isn't settled, and came out 0.12 eV above the valence-band top and 3.63 eV below the conduction-band bottom. (+1/−1) lies 0.81 eV above the valence-band top and 2.94 eV below the conduction-band bottom. It takes more than one electron at once (negative U), and there the charge 0 lies 0.24 eV higher.", "Counting from the valence-band top, the study from r²SCAN's energies, in the same gap, has (+2/+1) at 0.09 eV; (+1/0) unsettled at 0.57 eV; (0/−1) at 0.80 eV. That study's energy at a charge of 0 isn't plain r²SCAN's, whose self-interaction tends to spread a carrier. The trapped hole's energy is taken from its orbital, as calculated in the same structure without that carrier. Not all of that study's levels are settled.", "At a charge of −1, it has 4 O at 2.14 to 2.19 Å and 1 Se at 2.69 Å, where La had 6 O at 2.51 to 2.61 Å and 2 Se at 3.05 to 3.24 Å (of which 2 O are now 3.24 Å away and 2 Se are now 4.04 to 4.07 Å away), and lies 0.9 Å off the site. At a charge of +1, it has 4 O at 2.11 to 2.20 Å and 1 Se at 2.68 Å, where La had 6 O at 2.51 to 2.61 Å and 2 Se at 3.05 to 3.24 Å (of which 2 O are now 3.40 Å away and 2 Se are now 3.85 to 4.09 Å away), and lies 0.9 Å off the site, and one Se atom has moved 1.2 Å off its site, and two Se have formed a bond of 2.39 Å. At a charge of +2, with one unpaired electron and 89% of the atoms' spin on two Se, it has 4 O at 2.13 to 2.17 Å and 1 Se at 2.78 Å, where La had 6 O at 2.51 to 2.61 Å and 2 Se at 3.05 to 3.24 Å (of which 2 O are now 3.46 Å away and 2 Se are now 3.51 to 3.92 Å away), and lies 0.9 Å off the site, and one Se atom has moved 1.2 Å off its site, and two Se have formed a bond of 2.39 Å. At a charge of +3, it has 6 O at 2.19 to 2.94 Å and 1 Se at 3.01 Å, where La had 6 O at 2.51 to 2.61 Å and 2 Se at 3.05 to 3.24 Å (of which 1 Se is now 4.13 Å away), and lies 0.3 Å off the site, and 4 Se atoms have moved 0.7 to 0.8 Å off their sites, and two Se have formed a bond of 2.38 Å.", "With self-interaction taken out, the study in r²SCAN traps a hole 0.80 eV from the valence-band top, at a charge of 0. Methods can differ by half an eV or more on such a carrier, even on one structure.", "At a charge of +3 at least one starting structure didn't settle, or rearranged the whole cell, and is left out. Much of the conduction-band bottom lies on La, whose 4f levels r²SCAN misplaces, so the defect's levels are less sure than usual. That near the valence-band top, and at so high a charge, (+3/+2) and (+2/+1) may not lie in the gap at all, given the error of the correction for the cell's size.", "HSE06 often makes so wide a gap too narrow, by a few tenths of an eV or, in the widest, by over 2 eV, so levels may lie further from one edge or both than is given, and one just inside the true gap may be missed."]}, "run_times": {"this_property": ["Our DFT code, r²SCAN single point (32 atoms, 16 k-points): 63 s on 4 vCPUs (AMD EPYC 7R43).", "Our DFT code, HSE06 single point (32 atoms, 16 k-points): 3.7 min on 16 vCPUs (Intel Xeon).", "Our DFT code, r²SCAN single point with band energies (32 atoms, 54 k-points, bands at 4 k-points): 17 s on 16 vCPUs (Intel Xeon).", "Our DFT code, r²SCAN DFPT Γ-point phonons, permittivity and Born charges with their ground state (32 atoms, 36 k-points, further k-points of its own for the field's response): 3.6 min on 16 vCPUs (AMD EPYC).", "pydefect, finite-size charge corrections, 32 runs: 2 to 3 s each on 4 vCPUs (AMD EPYC), summing to 78 s.", "Its runs, timed or not, include those on the perfect crystal, and the semilocal search for the defect's structures."]}}